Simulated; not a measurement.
{"film": "amorphous InGaZnO₄ (cooled at 270 K/ps)", "defect": "an oxygen vacancy", "method": "Plane-wave PAW DFT in VASP 6.6.1, with the potentials In_d, Ga_d_GW, Zn, O and H, at 450 eV, in a periodic amorphous cell of about 72 metal atoms, made self-consistent at the one k-point (¼, ¼, ¼). Each run begins with a rough one in PBEsol, which in a charged cell gives a BRMIX warning, as it starts from neutral atoms. Every run is a single point at a structure that r²SCAN relaxed in our DFT code, in a cell that a learned potential had quenched. A defect's structure is a minimum from a search about one site. It needn't be the lowest there, nor its charge the stable one. The cell has one defect for about 100 O, and a uniform background cancels any charge. Its O are matched to the perfect film's by the least movement, which also names any vacant site, and a distance from the defect is from the nearest of that site and its H. r²SCAN and LAK are meta-GGAs, and HSE06 is a screened hybrid. A shift is a core electron's binding energy, as XPS sees it, less its element's mean in the perfect cell. An initial-state shift has no hole, and is that of the depth of r²SCAN's 1s level, for the metals too. A shift with the hole comes from the cost in total energy of taking an electron from one atom's O 1s, In 3d, Ga 2p or Zn 2p shell and out of the cell, while the valence electrons relax, without spin, and the atoms and the other core electrons are held. That cost less the 1s level's depth is set against its mean over eight O, or two atoms of that metal, drawn at random from the perfect cell, and the difference is added to the initial-state shift. A defect's cell is aligned with the perfect one on the levels of the half of the atoms that lie furthest from the defect. The atoms described are any hydroxyl's O, the nearest metal to any H on metal and, where electrons are trapped, the nearby metal or pair of metals whose spheres gain most s electrons in r²SCAN. Beside an H, those must also match the metals that hold the electrons in our DFT code. If that leaves no O or no metal, the most changed one is added, which is that within 4 Å whose 1s level the defect moves most, up or down. In, Ga and Zn count as bonded to O within 2.65, 2.35 and 2.5 Å, and to H within 2.45, 2.2 and 2.25, and H to O within 1.3.", "film's_making": "The film is modelled by 8 cubic, periodic and stoichiometric cells of 168 atoms, with no surface and no hydrogen of their own. A learned potential cooled each from a melt, at 270 K/ps from 1,900 to 700 K, at no pressure. r²SCAN relaxed the cells to zero pressure, though a cube keeps a shear stress of about 1 GPa, and aged them: it put a vacancy (neutral, and +2) or a proton at each O, or a hydride beside each metal atom, relaxed, undid that and relaxed again, and kept any form that was over 0.04 eV lower with no O–O or metal–metal bond. A wider search can still find lower ones. A sputtered or ALD film isn't made so, and its structure may differ.", "known_errors": "An initial-state shift can have the wrong sign beside a defect: in our first 450 or so defects, r²SCAN's hole added 0.4 to 1.0 eV at a hydroxyl, and took 0.3 to 1.0 eV from a metal with trapped electrons, 0.2 ± 0.1 from a hydride's metal and 0.1 ± 0.2 from an O beside a vacancy. Beside a charged defect that was alone, with no free carriers, the shifts would be roughly 0.2 eV higher for each positive charge and lower for each negative one, which can be 100% of them, and that isn't added. The few drawn atoms leave the zero of the shifts with a hole unsure by about 0.04 eV, or 8% of a shift of 0.5 eV. In five defects' cells, a cutoff of 600 eV or four k-points moved r²SCAN's shifts by at most 0.01 eV, or 2% of their mean size. Between gases, such shifts were within about 5% of those of PySCF with all electrons, though each metal had only two or three gases. No larger cell was tried, and no second code has repeated a film.", "lab_check": "Against hydroxyls' measured O 1s shifts in eight crystalline hydroxides and oxyhydroxides, r²SCAN's were 14% (0.16 eV) off on average, mostly too small, which passes our bar of 25%. LAK's and HSE06's were 12% off. In amorphous InGaZnO₄, ZnGa₂O₄ and ZnAl₂O₄, seven separations of O 1s from a metal's line, less the same in that metal's own oxide, were 92% (0.23 eV) off in r²SCAN, which misses that bar, though the sources themselves scatter by 0.1 to 0.3 eV. The shifts of metal–metal bonds in GaSe and InSe had the right sign and were 33% too small, but are too few for a test. No shift at a vacancy or a hydride was checked.", "series": "XPS shifts: oxygen vacancies in amorphous InGaZnO₄ (cooled at 270 K/ps)", "cell": {"name": "cell 4, site 121", "atoms_with_no_defect": "In24 Ga24 Zn24 O96", "side_Å": 12.87, "film's_density_g/cm³": 5.75}, "charge": "+2", "metals_about_the_vacant_site_in_the_perfect_film": "InGaZn", "atoms_within_4_Å_of_the_defect_or_described_below,_by_their_numbers_in_this_cell,_xyz_in_Å": "the vacant site: 0.00 0.00 0.00; Zn 62: -0.45 1.47 1.44; In 2: -0.44 0.24 -2.49; O 119: -1.84 -1.20 -1.75; O 150: 1.25 1.70 1.95; Ga 39: -2.54 -1.56 -0.10; O 164: -1.95 2.18 0.65; O 99: -1.51 -2.34 1.13; O 108: -1.56 0.17 2.63; O 124: 0.99 1.71 -2.40; Ga 42: -0.84 -1.52 2.59; O 92: 0.59 -1.58 -2.64; O 76: 1.30 -2.78 0.77; O 109: 0.91 -1.20 3.03; Ga 32: 2.64 -2.24 -0.32; O 123: 3.05 -0.98 -1.61; O 115: -2.29 1.38 -2.44; O 148: -3.61 -0.18 0.40; Zn 50: 2.87 1.59 -1.77; Zn 68: -0.26 -3.77 0.53; O 116: 2.68 2.93 -0.44", "about_this_form": ["The perfect film here is a lower form of the cell, to which the search for this defect led, though the drawn atoms are the first form's."], "atoms": [{"line": "O 1s of atom 108", "is": "the most changed O within 4 Å", "neighbours_(and_how_many_O_each_metal_has)": "Ga at 1.83 Å (4 O), Zn at 2.07 Å (4 O), Zn at 2.07 Å (3 O), In at 2.14 Å (6 O)", "from_the_defect_Å": 3.06, "in_the_perfect_film": "Zn at 2.00 Å (4 O), Ga at 2.00 Å (5 O), In at 2.12 Å (6 O), Zn at 2.22 Å (4 O)", "moved_from_there_Å": 0.26, "initial-state_shift_in_r²SCAN_eV": 0.39, "of_which_the_change_from_the_perfect_film_eV": 1.14, "shift_with_the_hole_eV": {"r²SCAN": 0.52, "LAK": 0.53, "HSE06": 0.55}}, {"line": "Zn 2p of atom 62", "is": "the most changed metal within 4 Å", "neighbours": "O at 1.79, 1.84 and 2.07 Å; nearest metal In at 2.94 Å", "from_the_defect_Å": 2.11, "in_the_perfect_film": "O at 1.84, 1.90, 1.93 and 2.22 Å; nearest metal Ga at 2.69 Å", "moved_from_there_Å": 0.39, "initial-state_shift_in_r²SCAN_eV": 1.17, "of_which_the_change_from_the_perfect_film_eV": 1.51, "shift_with_the_hole_eV": {"r²SCAN": 0.91, "LAK": 0.9, "HSE06": 0.93}}], "other_atoms_within_4_Å": {"columns": "the atom (and its neighbours), its distance from the defect in Å, its initial-state shift in r²SCAN, and the change in that from the perfect film, in eV", "rows": ["In 2 (5 O, was 6 O) 2.54 0.38 0.57", "O 119 (In3Ga) 2.80 0.62 0.41", "O 150 (InZn2) 2.87 -0.13 0.73", "Ga 39 (4 O) 2.98 0.12 0.31", "O 164 (In3Zn) 3.00 0.26 0.46", "O 99 (Ga2Zn) 3.00 0.48 0.74", "O 124 (InGaZn, was In2GaZn) 3.10 0.22 0.32", "Ga 42 (4 O, was 5 O) 3.12 0.21 0.78", "O 92 (In2Ga) 3.14 -0.01 0.23", "O 76 (GaZn2, was Ga2Zn2) 3.16 -0.34 -0.27", "O 109 (In2GaZn) 3.38 -0.14 0.22", "Ga 32 (4 O) 3.47 -0.10 -0.27", "O 123 (Ga2Zn, was Ga2Zn2) 3.58 0.54 -0.30", "O 115 (In2Ga, was In3Ga) 3.62 -0.04 0.05", "O 148 (In3Ga) 3.64 0.21 0.19", "Zn 50 (3 O, was 4 O) 3.73 0.32 0.12", "Zn 68 (4 O, was 5 O) 3.82 0.15 0.39", "O 116 (In2Zn) 3.99 -0.36 -0.10"]}, "initial-state_shifts_in_r²SCAN_of_the_cell's_95_O": {"mean_change_from_the_perfect_film_of_the_13_within_4_Å_eV": 0.29, "greatest_eV": {"here": 0.79, "at_the_same_sites_in_the_perfect_film": 0.84}, "number_over_+0.8_eV": {"here": 0, "at_the_same_sites_in_the_perfect_film": 1}}, "rough_addition_to_the_shifts_beside_the_defect_if_it_were_alone,_with_no_background_or_free_carriers,_as_a_point_charge_in_the_film's_calculated_static_permittivity_eV": 0.42, "mean_seconds_for_one_hole_on_16_vCPUs,_with_the_last_two_starting_from_r²SCAN's_orbitals": {"the start in PBEsol": 247, "r²SCAN": 494, "LAK": 534, "HSE06": 2707}, "run_times": ["r²SCAN ground state, with core levels and field gradients, in VASP, 2 runs (167 to 168 atoms): 883 to 1,034 s each on 16 vCPUs (AMD EPYC).", "single points with a core hole in r²SCAN, then LAK, then HSE06, in VASP, 2 runs (167 atoms): 2,949 to 5,019 s each on 16 vCPUs (AMD EPYC, Intel Xeon).", "LAK ground state, with core levels and field gradients, in VASP (167 atoms): 556 s on 16 vCPUs (Intel Xeon).", "HSE06 ground state, with core levels and field gradients, in VASP (167 atoms): 4,011 s on 16 vCPUs (AMD EPYC)."]}